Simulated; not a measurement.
{"formula": "MgCd2O3", "space_group": "Cc", "property": "electric field gradients and quadrupole couplings", "method": {"name": "r²SCAN", "program": "dft", "known_error": "In our tests on 74 crystals, 83 quadrupole couplings of various elements lay typically 10% from the measured ones, and within 25% four times in five, though small ones can be far off."}, "notes": ["The gradients are for atoms at rest. Vzz is the tensor's principal value of largest size. A coupling is the size of eQVzz/h, for the isotope's tabulated quadrupole moment Q (Stone, IAEA, INDC(NDS)-0833, 2021). A site's number counts its element's sites in the structure's order.", "The remaining notes are on the crystal's structure and ground state.", "The gap of an oxide of Zn, Cd, In or tetravalent Sn in r²SCAN is often half the real one."], "caution": "The crystal's structure or ground state is in some doubt; see the notes after the results.", "structure": {"cell": {"a": 5.968, "b": 10.457, "c": 5.924, "beta": 108.53}, "sites": [["Mg", "4a", 0, 0.0795, 0], ["Cd", "4a", 0.0026, 0.2433, 0.4986], ["Cd", "4a", 0.4964, 0.0841, 0.4985], ["O", "4a", 0.1088, 0.0676, 0.3522], ["O", "4a", 0.1174, 0.2349, 0.8893], ["O", "4a", 0.1526, 0.4147, 0.3887]], "relaxed_in": "r²SCAN", "starting_structure": "a calculated one from the Alexandria database"}, "values": {"sites": {"Mg": {"Vzz_1e21_V_per_m2": -0.25, "asymmetry": 0.28, "Vzz_axis": "at 50° to its shortest bond (to O)", "isotope": "25Mg", "quadrupole_coupling_size_MHz": 1.21, "highest_NQR_line_MHz": 0.359}, "Cd1": {"Vzz_1e21_V_per_m2": 1.28, "asymmetry": 0.45}, "Cd2": {"Vzz_1e21_V_per_m2": 4.37, "asymmetry": 0.24}, "O1": {"Vzz_1e21_V_per_m2": -3.81, "asymmetry": 0.41, "isotope": "17O", "quadrupole_coupling_size_MHz": 2.36, "highest_NQR_line_MHz": 0.686}, "O2": {"Vzz_1e21_V_per_m2": -2.36, "asymmetry": 0.28, "isotope": "17O", "quadrupole_coupling_size_MHz": 1.46, "highest_NQR_line_MHz": 0.431}, "O3": {"Vzz_1e21_V_per_m2": -2.56, "asymmetry": 0.57, "isotope": "17O", "quadrupole_coupling_size_MHz": 1.59, "highest_NQR_line_MHz": 0.451}}}, "ground_state": {"method": "r²SCAN", "program": "dft", "energy_above_hull_meV_per_atom": 108, "magnetic_order": "none"}, "notes_on_the_results": {"notes": ["The remaining notes are on the crystal's structure and ground state.", "Another structure of this formula, one from Alexandria in space group Cmc2_1, lies 23 meV per atom below the crystal."]}, "run_times": {"this_property": ["r²SCAN single point with electric field gradients (12 atoms, 240 k-points): 15 s on 4 vCPUs (AMD EPYC)."]}}